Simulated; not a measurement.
{"material": "amorphous Zr₀.₆Zn₀.₄O₁.₆ on 4H-SiC", "family": "amorphous insulators on GaN and silicon carbide", "design": {"channel": "4H-SiC", "host": "Zr", "guest": "Zn", "share": 0.4, "nitrogen": 0}, "what": "one periodic stack of amorphous Zr₀.₆Zn₀.₄O₁.₆ and 4H-SiC(0001), with two interfaces", "formula": "Zn16Zr24C120H24O76Si120", "method": "Quenched from the melt with the learned potential PET-MAD, and partly relaxed in r²SCAN with the channel's inner planes held. The barriers use this stack's line-up, HSE06 edges for the channel, and dielectric-dependent PBE0 edges for the vibrating glass. The channel is two mirrored halves, whose backs are capped with hydrogen and face each other across a gap.", "check_against_measurements": {"summary": "Barriers for holes were compared with 18 photoemission values from three groups, mostly of simple oxides on GaN. A change of insulator within one group's values was 0.63 eV off, against 1.03 eV for predicting no change, but among the metal oxides alone it was hardly better than predicting no change. Barriers for electrons failed the same check (1.6 eV off, no better than no change), and oxynitrides, the interface's own dipole and the other properties are unchecked.", "properties": {"barrier for holes": {"bar": "missed, with an error in a change of 0.63 eV, where 0.5 was allowed and predicting no change gives 1.03", "least_change_taken_as_resolved": "0.65 eV"}}, "failed": {"barrier for electrons": "an error in a change of 1.63 eV, against a bar of 0.50 and 1.60 for predicting no change"}}, "known_limit": "Against 12 measured cases on GaN and SiC, ten of this method's conduction edges were within about 0.8 eV, as often high as low. MgO's was about 3 eV too low, and that of an oxide of Al and Ti 1.5 eV too high. So a change in the barrier for electrons between insulators was no better than predicting none.", "caveats": ["By our own rule, a cell is partly crystallised if its cations' strongest Bragg peak is over half a perfect crystal's. Glassy ones have 0.15 to 0.4 of it, and some lie between.", "The hybrid's gaps of these glasses can miss those of real films by about 2 eV either way. Silica's is 9.9 eV against a measured 8.9 (Afanas'ev and Stesmans, 2000), and MgO's barriers on GaN are 2.3 eV for holes and 0.1 for electrons, against a measured 1.2 and 2.8 (Supardan and colleagues, 2019)."], "quench_ps": 14.4, "partly_crystallised": false, "strongest_bragg_peak_of_the_cations": 0.273, "barriers_ev": {"electrons": 0.469, "holes": 1.68}, "r2scan_gap_at_one_k_point_ev": 3.068, "largest_force_left_ev_angstrom": 0.039, "structure_from_learned_potential": {"lattice_angstrom": [[9.228, 5.328, 0.0], [-9.228, 5.328, 0.0], [0.0, 0.0, 44.047]], "sites_fractional": [["Si", 0.9972, 0.5016, 0.6225], ["Si", 0.1626, 0.834, 0.6234], ["Si", 0.0003, 0.003, 0.6224], ["Si", 0.1653, 0.3356, 0.6226], ["Si", 0.3316, 0.6686, 0.623], ["Si", 0.3323, 0.1691, 0.6219], ["Si", 0.4979, 0.5008, 0.6223], ["Si", 0.6659, 0.8348, 0.6215], ["Si", 0.4995, 0.9989, 0.6231], ["Si", 0.6638, 0.3326, 0.6217], ["Si", 0.8325, 0.6674, 0.6218], ["Si", 0.8305, 0.1648, 0.6223], ["C", 0.1641, 0.6682, 0.6087], ["C", 0.3319, 0.9998, 0.6092], ["C", 0.1661, 0.1691, 0.6079], ["C", 0.3316, 0.5017, 0.6084], ["C", 0.4985, 0.8335, 0.608], ["C", 0.4983, 0.3344, 0.6079], ["C", 0.6657, 0.6673, 0.6081], ["C", 0.8333, 0.001, 0.608], ["C", 0.6647, 0.1654, 0.6081], ["C", 0.8315, 0.5003, 0.6079], ["C", 0.9989, 0.8352, 0.6083], ["C", 0.9973, 0.334, 0.6088], ["Si", 0.1661, 0.667, 0.5654], ["Si", 0.333, 0.9997, 0.5655], ["Si", 0.1666, 0.1673, 0.5651], ["Si", 0.3329, 0.5003, 0.5653], ["Si", 0.4995, 0.8333, 0.5651], ["Si", 0.4995, 0.3335, 0.565], ["Si", 0.6664, 0.6666, 0.5651], ["Si", 0.8334, 0.0003, 0.565], ["Si", 0.6662, 0.1661, 0.5652], ["Si", 0.8331, 0.5, 0.565], ["Si", 0.0, 0.8337, 0.5652], ["Si", 0.9994, 0.3335, 0.5654], ["C", 0.1667, 0.5, 0.5508], ["C", 0.3333, 0.8333, 0.5508], ["C", 0.1667, 1.0, 0.5508], ["C", 0.3333, 0.3333, 0.5508], ["C", 0.5, 0.6667, 0.5508], ["C", 0.5, 0.1667, 0.5508], ["C", 0.6667, 0.5, 0.5508], ["C", 0.8333, 0.8333, 0.5508], ["C", 0.6667, 1.0, 0.5508], ["C", 0.8333, 0.3333, 0.5508], ["C", 0.0, 0.6667, 0.5508], ["C", 0.0, 0.1667, 0.5508], ["Si", 0.1667, 0.5, 0.5078], ["Si", 0.3333, 0.8333, 0.5078], ["Si", 0.1667, 1.0, 0.5078], ["Si", 0.3333, 0.3333, 0.5078], ["Si", 0.5, 0.6667, 0.5078], ["Si", 0.5, 0.1667, 0.5078], ["Si", 0.6667, 0.5, 0.5078], ["Si", 0.8333, 0.8333, 0.5078], ["Si", 0.6667, 1.0, 0.5078], ["Si", 0.8333, 0.3333, 0.5078], ["Si", 0.0, 0.6667, 0.5078], ["Si", 0.0, 0.1667, 0.5078], ["C", 0.1667, 0.6667, 0.4935], ["C", 0.3333, 0.0, 0.4935], ["C", 0.1667, 0.1667, 0.4935], ["C", 0.3333, 0.5, 0.4935], ["C", 0.5, 0.8333, 0.4935], ["C", 0.5, 0.3333, 0.4935], ["C", 0.6667, 0.6667, 0.4935], ["C", 0.8333, 0.0, 0.4935], ["C", 0.6667, 0.1667, 0.4935], ["C", 0.8333, 0.5, 0.4935], ["C", 0.0, 0.8333, 0.4935], ["C", 0.0, 0.3333, 0.4935], ["Si", 0.1667, 0.6667, 0.4507], ["Si", 0.3333, 0.0, 0.4507], ["Si", 0.1667, 0.1667, 0.4507], ["Si", 0.3333, 0.5, 0.4507], ["Si", 0.5, 0.8333, 0.4507], ["Si", 0.5, 0.3333, 0.4507], ["Si", 0.6667, 0.6667, 0.4507], ["Si", 0.8333, 0.0, 0.4507], ["Si", 0.6667, 0.1667, 0.4507], ["Si", 0.8333, 0.5, 0.4507], ["Si", 0.0, 0.8333, 0.4507], ["Si", 0.0, 0.3333, 0.4507], ["C", 1.0, 0.5, 0.4365], ["C", 0.1667, 0.8333, 0.4365], ["C", 0.0, 0.0, 0.4365], ["C", 0.1667, 0.3333, 0.4365], ["C", 0.3333, 0.6667, 0.4365], ["C", 0.3333, 0.1667, 0.4365], ["C", 0.5, 0.5, 0.4365], ["C", 0.6667, 0.8333, 0.4365], ["C", 0.5, 1.0, 0.4365], ["C", 0.6667, 0.3333, 0.4365], ["C", 0.8333, 0.6667, 0.4365], ["C", 0.8333, 0.1667, 0.4365], ["Si", 1.0, 0.5, 0.3935], ["Si", 0.1667, 0.8333, 0.3935], ["Si", 0.0, 0.0, 0.3935], ["Si", 0.1667, 0.3333, 0.3935], ["Si", 0.3333, 0.6667, 0.3935], ["Si", 0.3333, 0.1667, 0.3935], ["Si", 0.5, 0.5, 0.3935], ["Si", 0.6667, 0.8333, 0.3935], ["Si", 0.5, 1.0, 0.3935], ["Si", 0.6667, 0.3333, 0.3935], ["Si", 0.8333, 0.6667, 0.3935], ["Si", 0.8333, 0.1667, 0.3935], ["C", 0.1667, 0.6667, 0.3792], ["C", 0.3333, 0.0, 0.3792], ["C", 0.1667, 0.1667, 0.3792], ["C", 0.3333, 0.5, 0.3792], ["C", 0.5, 0.8333, 0.3792], ["C", 0.5, 0.3333, 0.3792], ["C", 0.6667, 0.6667, 0.3792], ["C", 0.8333, 0.0, 0.3792], ["C", 0.6667, 0.1667, 0.3792], ["C", 0.8333, 0.5, 0.3792], ["C", 0.0, 0.8333, 0.3792], ["C", 0.0, 0.3333, 0.3792], ["H", 0.1667, 0.6667, 0.3549], ["H", 0.3333, 0.0, 0.3549], ["H", 0.1667, 0.1667, 0.3549], ["H", 0.3333, 0.5, 0.3549], ["H", 0.5, 0.8333, 0.3549], ["H", 0.5, 0.3333, 0.3549], ["H", 0.6667, 0.6667, 0.3549], ["H", 0.8333, 0.0, 0.3549], ["H", 0.6667, 0.1667, 0.3549], ["H", 0.8333, 0.5, 0.3549], ["H", 0.0, 0.8333, 0.3549], ["H", 0.0, 0.3333, 0.3549], ["Si", 0.0077, 0.5053, 0.9986], ["Si", 0.1713, 0.8379, 0.0002], ["Si", 0.0048, 0.0062, 0.9998], ["Si", 0.176, 0.3413, 0.9991], ["Si", 0.3399, 0.6708, 0.0009], ["Si", 0.3368, 0.1725, 0.0015], ["Si", 0.506, 0.5052, 0.9984], ["Si", 0.6751, 0.8385, 0.0003], ["Si", 0.5045, 0.0048, 0.0011], ["Si", 0.6709, 0.339, 0.9984], ["Si", 0.8348, 0.6672, 0.9987], ["Si", 0.8385, 0.1742, 0.9984], ["C", 0.1716, 0.6707, 0.014], ["C", 0.3369, 0.0043, 0.0148], ["C", 0.1695, 0.1719, 0.0142], ["C", 0.34, 0.5043, 0.0143], ["C", 0.5065, 0.8382, 0.0143], ["C", 0.5053, 0.3391, 0.0138], ["C", 0.6708, 0.6696, 0.0139], ["C", 0.8385, 0.007, 0.0138], ["C", 0.6714, 0.1726, 0.0135], ["C", 0.8389, 0.5033, 0.0131], ["C", 0.0017, 0.836, 0.0133], ["C", 0.0065, 0.3385, 0.0131], ["Si", 0.167, 0.6669, 0.057], ["Si", 0.3338, 0.0006, 0.0574], ["Si", 0.1667, 0.1676, 0.0572], ["Si", 0.3345, 0.5004, 0.0571], ["Si", 0.5012, 0.834, 0.0573], ["Si", 0.5013, 0.3348, 0.0569], ["Si", 0.6672, 0.6668, 0.0569], ["Si", 0.8342, 0.0015, 0.0569], ["Si", 0.6678, 0.1681, 0.0568], ["Si", 0.8343, 0.5005, 0.0565], ["Si", 0.9998, 0.8335, 0.0567], ["Si", 0.0011, 0.3342, 0.0565], ["C", 0.1667, 0.5, 0.0713], ["C", 0.3333, 0.8333, 0.0713], ["C", 0.1667, 1.0, 0.0713], ["C", 0.3333, 0.3333, 0.0713], ["C", 0.5, 0.6667, 0.0713], ["C", 0.5, 0.1667, 0.0713], ["C", 0.6667, 0.5, 0.0713], ["C", 0.8333, 0.8333, 0.0713], ["C", 0.6667, 1.0, 0.0713], ["C", 0.8333, 0.3333, 0.0713], ["C", 0.0, 0.6667, 0.0713], ["C", 0.0, 0.1667, 0.0713], ["Si", 0.1667, 0.5, 0.1143], ["Si", 0.3333, 0.8333, 0.1143], ["Si", 0.1667, 1.0, 0.1143], ["Si", 0.3333, 0.3333, 0.1143], ["Si", 0.5, 0.6667, 0.1143], ["Si", 0.5, 0.1667, 0.1143], ["Si", 0.6667, 0.5, 0.1143], ["Si", 0.8333, 0.8333, 0.1143], ["Si", 0.6667, 1.0, 0.1143], ["Si", 0.8333, 0.3333, 0.1143], ["Si", 0.0, 0.6667, 0.1143], ["Si", 0.0, 0.1667, 0.1143], ["C", 0.1667, 0.6667, 0.1286], ["C", 0.3333, 0.0, 0.1286], ["C", 0.1667, 0.1667, 0.1286], ["C", 0.3333, 0.5, 0.1286], ["C", 0.5, 0.8333, 0.1286], ["C", 0.5, 0.3333, 0.1286], ["C", 0.6667, 0.6667, 0.1286], ["C", 0.8333, 0.0, 0.1286], ["C", 0.6667, 0.1667, 0.1286], ["C", 0.8333, 0.5, 0.1286], ["C", 0.0, 0.8333, 0.1286], ["C", 0.0, 0.3333, 0.1286], ["Si", 0.1667, 0.6667, 0.1715], ["Si", 0.3333, 0.0, 0.1715], ["Si", 0.1667, 0.1667, 0.1715], ["Si", 0.3333, 0.5, 0.1715], ["Si", 0.5, 0.8333, 0.1715], ["Si", 0.5, 0.3333, 0.1715], ["Si", 0.6667, 0.6667, 0.1715], ["Si", 0.8333, 0.0, 0.1715], ["Si", 0.6667, 0.1667, 0.1715], ["Si", 0.8333, 0.5, 0.1715], ["Si", 0.0, 0.8333, 0.1715], ["Si", 0.0, 0.3333, 0.1715], ["C", 1.0, 0.5, 0.1857], ["C", 0.1667, 0.8333, 0.1857], ["C", 0.0, 0.0, 0.1857], ["C", 0.1667, 0.3333, 0.1857], ["C", 0.3333, 0.6667, 0.1857], ["C", 0.3333, 0.1667, 0.1857], ["C", 0.5, 0.5, 0.1857], ["C", 0.6667, 0.8333, 0.1857], ["C", 0.5, 1.0, 0.1857], ["C", 0.6667, 0.3333, 0.1857], ["C", 0.8333, 0.6667, 0.1857], ["C", 0.8333, 0.1667, 0.1857], ["Si", 1.0, 0.5, 0.2286], ["Si", 0.1667, 0.8333, 0.2286], ["Si", 0.0, 0.0, 0.2286], ["Si", 0.1667, 0.3333, 0.2286], ["Si", 0.3333, 0.6667, 0.2286], ["Si", 0.3333, 0.1667, 0.2286], ["Si", 0.5, 0.5, 0.2286], ["Si", 0.6667, 0.8333, 0.2286], ["Si", 0.5, 1.0, 0.2286], ["Si", 0.6667, 0.3333, 0.2286], ["Si", 0.8333, 0.6667, 0.2286], ["Si", 0.8333, 0.1667, 0.2286], ["C", 0.1667, 0.6667, 0.243], ["C", 0.3333, 0.0, 0.243], ["C", 0.1667, 0.1667, 0.243], ["C", 0.3333, 0.5, 0.243], ["C", 0.5, 0.8333, 0.243], ["C", 0.5, 0.3333, 0.243], ["C", 0.6667, 0.6667, 0.243], ["C", 0.8333, 0.0, 0.243], ["C", 0.6667, 0.1667, 0.243], ["C", 0.8333, 0.5, 0.243], ["C", 0.0, 0.8333, 0.243], ["C", 0.0, 0.3333, 0.243], ["H", 0.1667, 0.6667, 0.2673], ["H", 0.3333, 0.0, 0.2673], ["H", 0.1667, 0.1667, 0.2673], ["H", 0.3333, 0.5, 0.2673], ["H", 0.5, 0.8333, 0.2673], ["H", 0.5, 0.3333, 0.2673], ["H", 0.6667, 0.6667, 0.2673], ["H", 0.8333, 0.0, 0.2673], ["H", 0.6667, 0.1667, 0.2673], ["H", 0.8333, 0.5, 0.2673], ["H", 0.0, 0.8333, 0.2673], ["H", 0.0, 0.3333, 0.2673], ["O", 0.3118, 0.8571, 0.9147], ["Zr", 0.1477, 0.9438, 0.8731], ["Zn", 0.6586, 0.6608, 0.68], ["Zr", 0.9588, 0.1577, 0.8687], ["Zr", 0.4173, 0.9951, 0.7511], ["O", 0.0523, 0.2599, 0.9096], ["O", 0.6715, 0.3511, 0.9612], ["O", 0.6677, 0.8375, 0.6588], ["O", 0.4998, 0.3359, 0.7133], ["O", 0.89, 0.5127, 0.9116], ["O", 0.0143, 0.8207, 0.9141], ["O", 0.7279, 0.352, 0.7725], ["O", 0.6676, 0.4255, 0.8793], ["O", 0.127, 0.1303, 0.8532], ["O", 0.0039, 0.0097, 0.9622], ["Zr", 0.6756, 0.8085, 0.8704], ["O", 0.152, 0.835, 0.6614], ["O", 0.2644, 0.8242, 0.7722], ["Zr", 0.348, 0.5297, 0.93], ["O", 0.1084, 0.7202, 0.8754], ["O", 0.9914, 0.5038, 0.6606], ["O", 0.7178, 0.6691, 0.9041], ["O", 0.3663, 0.4132, 0.8225], ["Zr", 0.3667, 0.0504, 0.9345], ["Zn", 0.1742, 0.5102, 0.6846], ["O", 0.3313, 0.1713, 0.6595], ["O", 0.1667, 0.1891, 0.7134], ["O", 0.9339, 0.8228, 0.8576], ["O", 0.1412, 0.6587, 0.7115], ["Zn", 0.8187, 0.3206, 0.6807], ["Zn", 0.4424, 0.6643, 0.735], ["O", 0.4537, 0.6354, 0.859], ["O", 0.7949, 0.2125, 0.8897], ["Zn", 0.6925, 0.6861, 0.7995], ["O", 0.0187, 0.5103, 0.961], ["O", 0.8948, 0.5275, 0.8299], ["Zr", 0.5023, 0.4481, 0.8598], ["O", 0.8428, 0.1913, 0.9612], ["Zn", 0.5766, 0.2335, 0.8023], ["O", 0.8362, 0.4448, 0.7165], ["Zr", 0.0971, 0.6878, 0.9272], ["O", 0.6829, 0.6303, 0.8422], ["Zn", 0.2425, 0.8448, 0.8154], ["O", 0.5003, 0.0022, 0.9637], ["O", 0.8224, 0.6616, 0.9611], ["Zr", 0.6467, 0.4639, 0.9264], ["Zr", 0.9105, 0.3636, 0.812], ["O", 0.6304, 0.7638, 0.7163], ["Zr", 0.6555, 0.4507, 0.7413], ["O", 0.6623, 0.3269, 0.6586], ["Zr", 0.9152, 0.3255, 0.9256], ["O", 0.8254, 0.1557, 0.6603], ["O", 0.3962, 0.1416, 0.7803], ["Zr", 0.8363, 0.8477, 0.7356], ["O", 0.6596, 0.1496, 0.7105], ["O", 0.4682, 0.2497, 0.8405], ["O", 0.8127, 0.9818, 0.839], ["O", 0.0166, 0.8561, 0.7156], ["Zn", 0.1556, 0.6349, 0.7553], ["O", 0.5101, 0.5085, 0.9606], ["O", 0.0241, 0.4419, 0.7701], ["O", 0.5644, 0.9295, 0.8693], ["Zr", 0.8108, 0.2438, 0.7462], ["Zn", 0.706, 0.0079, 0.8027], ["O", 0.3525, 0.6714, 0.9639], ["Zn", 0.9973, 0.1747, 0.6857], ["O", 0.9931, 0.3098, 0.7175], ["O", 0.5026, 0.9926, 0.6607], ["O", 0.4398, 0.4277, 0.9049], ["O", 0.6101, 0.0545, 0.768], ["Zr", 0.955, 0.6445, 0.6952], ["O", 0.3309, 0.1731, 0.9645], ["Zr", 0.1577, 0.3528, 0.7483], ["O", 0.1577, 0.9616, 0.8198], ["Zn", 0.3559, 0.3635, 0.689], ["O", 0.3398, 0.0239, 0.7102], ["O", 0.5905, 0.5482, 0.7691], ["O", 0.5764, 0.7888, 0.8027], ["O", 0.3251, 0.6735, 0.6599], ["Zr", 0.8728, 0.6118, 0.8678], ["Zn", 0.1499, 0.1762, 0.9366], ["Zr", 0.2731, 0.1881, 0.812], ["O", 0.1736, 0.2267, 0.7788], ["O", 0.3025, 0.4832, 0.7144], ["Zn", 0.5256, 0.8564, 0.9439], ["O", 0.1629, 0.3391, 0.66], ["Zn", 0.5101, 0.1884, 0.6863], ["O", 0.7765, 0.6416, 0.718], ["Zr", 0.641, 0.9545, 0.6943], ["O", 0.8357, 0.0234, 0.7177], ["O", 0.8622, 0.851, 0.78], ["Zr", 0.3428, 0.7587, 0.8764], ["Zr", 0.3898, 0.6157, 0.812], ["O", 0.5324, 0.1877, 0.9097], ["O", 0.4937, 0.7321, 0.9104], ["O", 0.0121, 0.0148, 0.6597], ["Zr", 0.1687, 0.029, 0.6915], ["O", 0.0213, 0.3281, 0.8419], ["O", 0.6885, 0.8447, 0.9629], ["Zr", 0.853, 0.841, 0.9332], ["O", 0.451, 0.8526, 0.7195], ["O", 0.8338, 0.6665, 0.6592], ["Zn", 0.9547, 0.9285, 0.8193], ["O", 0.8756, 0.1806, 0.783], ["O", 0.226, 0.0857, 0.9086], ["Zn", 0.3121, 0.8239, 0.6856], ["O", 0.4994, 0.5042, 0.6594], ["O", 0.178, 0.8413, 0.9632], ["O", 0.8311, 0.9593, 0.8997], ["O", 0.1977, 0.355, 0.9616], ["O", 0.2749, 0.6967, 0.8306], ["O", 0.7017, 0.1963, 0.8285], ["Zr", 0.5798, 0.1348, 0.8686], ["O", 0.3527, 0.9665, 0.8597], ["O", 0.3043, 0.5652, 0.7685], ["O", 0.2017, 0.5718, 0.9085]]}, "structure_after_r2scan": {"lattice_angstrom": [[9.228, 5.328, 0.0], [-9.228, 5.328, 0.0], [0.0, 0.0, 44.047]], "sites_fractional": [["Si", 0.9958, 0.4984, 0.6225], ["Si", 0.1616, 0.8309, 0.6231], ["Si", 0.999, 0.9995, 0.6223], ["Si", 0.1642, 0.3322, 0.6225], ["Si", 0.3302, 0.6651, 0.6229], ["Si", 0.331, 0.1657, 0.622], ["Si", 0.4967, 0.4976, 0.6222], ["Si", 0.6648, 0.8316, 0.6216], ["Si", 0.4986, 0.9959, 0.623], ["Si", 0.6625, 0.3296, 0.622], ["Si", 0.8314, 0.6642, 0.6221], ["Si", 0.8295, 0.1618, 0.6223], ["C", 0.1632, 0.6654, 0.6086], ["C", 0.3312, 0.9974, 0.6092], ["C", 0.165, 0.1661, 0.608], ["C", 0.3307, 0.4988, 0.6083], ["C", 0.4976, 0.8307, 0.6081], ["C", 0.4972, 0.3314, 0.6079], ["C", 0.6649, 0.6646, 0.6083], ["C", 0.8322, 0.9981, 0.608], ["C", 0.664, 0.1631, 0.6081], ["C", 0.8302, 0.4976, 0.608], ["C", 0.9975, 0.8321, 0.6083], ["C", 0.9965, 0.3314, 0.6088], ["Si", 0.1659, 0.6665, 0.5654], ["Si", 0.333, 0.9993, 0.5655], ["Si", 0.1665, 0.1668, 0.5651], ["Si", 0.3328, 0.4998, 0.5653], ["Si", 0.4994, 0.8328, 0.5652], ["Si", 0.4994, 0.3329, 0.5651], ["Si", 0.6663, 0.6662, 0.5652], ["Si", 0.8333, 0.9998, 0.5651], ["Si", 0.6661, 0.1657, 0.5652], ["Si", 0.8329, 0.4995, 0.5651], ["Si", 0.9997, 0.8331, 0.5652], ["Si", 0.9992, 0.333, 0.5654], ["C", 0.1667, 0.5, 0.5508], ["C", 0.3333, 0.8333, 0.5508], ["C", 0.1667, 1.0, 0.5508], ["C", 0.3333, 0.3333, 0.5508], ["C", 0.5, 0.6667, 0.5508], ["C", 0.5, 0.1667, 0.5508], ["C", 0.6667, 0.5, 0.5508], ["C", 0.8333, 0.8333, 0.5508], ["C", 0.6667, 1.0, 0.5508], ["C", 0.8333, 0.3333, 0.5508], ["C", 0.0, 0.6667, 0.5508], ["C", 0.0, 0.1667, 0.5508], ["Si", 0.1667, 0.5, 0.5078], ["Si", 0.3333, 0.8333, 0.5078], ["Si", 0.1667, 1.0, 0.5078], ["Si", 0.3333, 0.3333, 0.5078], ["Si", 0.5, 0.6667, 0.5078], ["Si", 0.5, 0.1667, 0.5078], ["Si", 0.6667, 0.5, 0.5078], ["Si", 0.8333, 0.8333, 0.5078], ["Si", 0.6667, 1.0, 0.5078], ["Si", 0.8333, 0.3333, 0.5078], ["Si", 0.0, 0.6667, 0.5078], ["Si", 0.0, 0.1667, 0.5078], ["C", 0.1667, 0.6667, 0.4935], ["C", 0.3333, 0.0, 0.4935], ["C", 0.1667, 0.1667, 0.4935], ["C", 0.3333, 0.5, 0.4935], ["C", 0.5, 0.8333, 0.4935], ["C", 0.5, 0.3333, 0.4935], ["C", 0.6667, 0.6667, 0.4935], ["C", 0.8333, 0.0, 0.4935], ["C", 0.6667, 0.1667, 0.4935], ["C", 0.8333, 0.5, 0.4935], ["C", 0.0, 0.8333, 0.4935], ["C", 0.0, 0.3333, 0.4935], ["Si", 0.1667, 0.6667, 0.4507], ["Si", 0.3333, 0.0, 0.4507], ["Si", 0.1667, 0.1667, 0.4507], ["Si", 0.3333, 0.5, 0.4507], ["Si", 0.5, 0.8333, 0.4507], ["Si", 0.5, 0.3333, 0.4507], ["Si", 0.6667, 0.6667, 0.4507], ["Si", 0.8333, 0.0, 0.4507], ["Si", 0.6667, 0.1667, 0.4507], ["Si", 0.8333, 0.5, 0.4507], ["Si", 0.0, 0.8333, 0.4507], ["Si", 0.0, 0.3333, 0.4507], ["C", 1.0, 0.5, 0.4365], ["C", 0.1667, 0.8333, 0.4365], ["C", 0.0, 0.0, 0.4365], ["C", 0.1667, 0.3333, 0.4365], ["C", 0.3333, 0.6667, 0.4365], ["C", 0.3333, 0.1667, 0.4365], ["C", 0.5, 0.5, 0.4365], ["C", 0.6667, 0.8333, 0.4365], ["C", 0.5, 1.0, 0.4365], ["C", 0.6667, 0.3333, 0.4365], ["C", 0.8333, 0.6667, 0.4365], ["C", 0.8333, 0.1667, 0.4365], ["Si", 1.0, 0.5, 0.3935], ["Si", 0.1667, 0.8333, 0.3935], ["Si", 0.0, 0.0, 0.3935], ["Si", 0.1667, 0.3333, 0.3935], ["Si", 0.3333, 0.6667, 0.3935], ["Si", 0.3333, 0.1667, 0.3935], ["Si", 0.5, 0.5, 0.3935], ["Si", 0.6667, 0.8333, 0.3935], ["Si", 0.5, 1.0, 0.3935], ["Si", 0.6667, 0.3333, 0.3935], ["Si", 0.8333, 0.6667, 0.3935], ["Si", 0.8333, 0.1667, 0.3935], ["C", 0.1667, 0.6667, 0.3792], ["C", 0.3333, 0.0, 0.3792], ["C", 0.1667, 0.1667, 0.3792], ["C", 0.3333, 0.5, 0.3792], ["C", 0.5, 0.8333, 0.3792], ["C", 0.5, 0.3333, 0.3792], ["C", 0.6667, 0.6667, 0.3792], ["C", 0.8333, 0.0, 0.3792], ["C", 0.6667, 0.1667, 0.3792], ["C", 0.8333, 0.5, 0.3792], ["C", 0.0, 0.8333, 0.3792], ["C", 0.0, 0.3333, 0.3792], ["H", 0.1667, 0.6667, 0.3549], ["H", 0.3333, 0.0, 0.3549], ["H", 0.1667, 0.1667, 0.3549], ["H", 0.3333, 0.5, 0.3549], ["H", 0.5, 0.8333, 0.3549], ["H", 0.5, 0.3333, 0.3549], ["H", 0.6667, 0.6667, 0.3549], ["H", 0.8333, 0.0, 0.3549], ["H", 0.6667, 0.1667, 0.3549], ["H", 0.8333, 0.5, 0.3549], ["H", 0.0, 0.8333, 0.3549], ["H", 0.0, 0.3333, 0.3549], ["Si", 0.0042, 0.5017, 0.9988], ["Si", 0.1685, 0.8342, 0.0002], ["Si", 0.0022, 0.003, 0.9999], ["Si", 0.1726, 0.3376, 0.9994], ["Si", 0.3367, 0.6676, 0.001], ["Si", 0.3343, 0.1695, 0.001], ["Si", 0.503, 0.5027, 0.9992], ["Si", 0.6725, 0.8359, 0.0004], ["Si", 0.5019, 0.0013, 0.0009], ["Si", 0.6675, 0.3355, 0.9986], ["Si", 0.8319, 0.6642, 0.9991], ["Si", 0.8359, 0.1714, 0.9985], ["C", 0.1689, 0.6678, 0.0141], ["C", 0.3347, 0.0017, 0.0145], ["C", 0.1675, 0.169, 0.0141], ["C", 0.3369, 0.5015, 0.0145], ["C", 0.5041, 0.8353, 0.0143], ["C", 0.5023, 0.3361, 0.0139], ["C", 0.6687, 0.6676, 0.0142], ["C", 0.8364, 0.0045, 0.0138], ["C", 0.6687, 0.1695, 0.0134], ["C", 0.836, 0.5004, 0.0132], ["C", 0.9997, 0.8334, 0.0133], ["C", 0.0039, 0.3356, 0.0132], ["Si", 0.1666, 0.6664, 0.057], ["Si", 0.3334, 0.0002, 0.0572], ["Si", 0.1664, 0.1671, 0.0571], ["Si", 0.3339, 0.4999, 0.0571], ["Si", 0.5009, 0.8336, 0.0572], ["Si", 0.5006, 0.3341, 0.0569], ["Si", 0.6668, 0.6665, 0.057], ["Si", 0.8339, 0.0011, 0.0568], ["Si", 0.6672, 0.1675, 0.0567], ["Si", 0.8338, 0.5, 0.0565], ["Si", 0.9994, 0.8329, 0.0567], ["Si", 0.0007, 0.3337, 0.0565], ["C", 0.1667, 0.5, 0.0713], ["C", 0.3333, 0.8333, 0.0713], ["C", 0.1667, 1.0, 0.0713], ["C", 0.3333, 0.3333, 0.0713], ["C", 0.5, 0.6667, 0.0713], ["C", 0.5, 0.1667, 0.0713], ["C", 0.6667, 0.5, 0.0713], ["C", 0.8333, 0.8333, 0.0713], ["C", 0.6667, 1.0, 0.0713], ["C", 0.8333, 0.3333, 0.0713], ["C", 0.0, 0.6667, 0.0713], ["C", 0.0, 0.1667, 0.0713], ["Si", 0.1667, 0.5, 0.1143], ["Si", 0.3333, 0.8333, 0.1143], ["Si", 0.1667, 1.0, 0.1143], ["Si", 0.3333, 0.3333, 0.1143], ["Si", 0.5, 0.6667, 0.1143], ["Si", 0.5, 0.1667, 0.1143], ["Si", 0.6667, 0.5, 0.1143], ["Si", 0.8333, 0.8333, 0.1143], ["Si", 0.6667, 1.0, 0.1143], ["Si", 0.8333, 0.3333, 0.1143], ["Si", 0.0, 0.6667, 0.1143], ["Si", 0.0, 0.1667, 0.1143], ["C", 0.1667, 0.6667, 0.1286], ["C", 0.3333, 0.0, 0.1286], ["C", 0.1667, 0.1667, 0.1286], ["C", 0.3333, 0.5, 0.1286], ["C", 0.5, 0.8333, 0.1286], ["C", 0.5, 0.3333, 0.1286], ["C", 0.6667, 0.6667, 0.1286], ["C", 0.8333, 0.0, 0.1286], ["C", 0.6667, 0.1667, 0.1286], ["C", 0.8333, 0.5, 0.1286], ["C", 0.0, 0.8333, 0.1286], ["C", 0.0, 0.3333, 0.1286], ["Si", 0.1667, 0.6667, 0.1715], ["Si", 0.3333, 0.0, 0.1715], ["Si", 0.1667, 0.1667, 0.1715], ["Si", 0.3333, 0.5, 0.1715], ["Si", 0.5, 0.8333, 0.1715], ["Si", 0.5, 0.3333, 0.1715], ["Si", 0.6667, 0.6667, 0.1715], ["Si", 0.8333, 0.0, 0.1715], ["Si", 0.6667, 0.1667, 0.1715], ["Si", 0.8333, 0.5, 0.1715], ["Si", 0.0, 0.8333, 0.1715], ["Si", 0.0, 0.3333, 0.1715], ["C", 1.0, 0.5, 0.1857], ["C", 0.1667, 0.8333, 0.1857], ["C", 0.0, 0.0, 0.1857], ["C", 0.1667, 0.3333, 0.1857], ["C", 0.3333, 0.6667, 0.1857], ["C", 0.3333, 0.1667, 0.1857], ["C", 0.5, 0.5, 0.1857], ["C", 0.6667, 0.8333, 0.1857], ["C", 0.5, 1.0, 0.1857], ["C", 0.6667, 0.3333, 0.1857], ["C", 0.8333, 0.6667, 0.1857], ["C", 0.8333, 0.1667, 0.1857], ["Si", 1.0, 0.5, 0.2286], ["Si", 0.1667, 0.8333, 0.2286], ["Si", 0.0, 0.0, 0.2286], ["Si", 0.1667, 0.3333, 0.2286], ["Si", 0.3333, 0.6667, 0.2286], ["Si", 0.3333, 0.1667, 0.2286], ["Si", 0.5, 0.5, 0.2286], ["Si", 0.6667, 0.8333, 0.2286], ["Si", 0.5, 1.0, 0.2286], ["Si", 0.6667, 0.3333, 0.2286], ["Si", 0.8333, 0.6667, 0.2286], ["Si", 0.8333, 0.1667, 0.2286], ["C", 0.1667, 0.6667, 0.243], ["C", 0.3333, 0.0, 0.243], ["C", 0.1667, 0.1667, 0.243], ["C", 0.3333, 0.5, 0.243], ["C", 0.5, 0.8333, 0.243], ["C", 0.5, 0.3333, 0.243], ["C", 0.6667, 0.6667, 0.243], ["C", 0.8333, 0.0, 0.243], ["C", 0.6667, 0.1667, 0.243], ["C", 0.8333, 0.5, 0.243], ["C", 0.0, 0.8333, 0.243], ["C", 0.0, 0.3333, 0.243], ["H", 0.1667, 0.6667, 0.2673], ["H", 0.3333, 0.0, 0.2673], ["H", 0.1667, 0.1667, 0.2673], ["H", 0.3333, 0.5, 0.2673], ["H", 0.5, 0.8333, 0.2673], ["H", 0.5, 0.3333, 0.2673], ["H", 0.6667, 0.6667, 0.2673], ["H", 0.8333, 0.0, 0.2673], ["H", 0.6667, 0.1667, 0.2673], ["H", 0.8333, 0.5, 0.2673], ["H", 0.0, 0.8333, 0.2673], ["H", 0.0, 0.3333, 0.2673], ["O", 0.2956, 0.8418, 0.9131], ["Zr", 0.1362, 0.9232, 0.8731], ["Zn", 0.6566, 0.6521, 0.6803], ["Zr", 0.9488, 0.1378, 0.8689], ["Zr", 0.4119, 0.9784, 0.7515], ["O", 0.0431, 0.243, 0.9094], ["O", 0.6636, 0.3442, 0.9613], ["O", 0.6661, 0.8317, 0.659], ["O", 0.4931, 0.3204, 0.7131], ["O", 0.8826, 0.4997, 0.9117], ["O", 0.0047, 0.8077, 0.914], ["O", 0.7218, 0.3237, 0.7717], ["O", 0.6526, 0.4113, 0.8827], ["O", 0.1157, 0.1091, 0.8534], ["O", 0.0002, 0.0034, 0.9622], ["Zr", 0.6612, 0.7877, 0.8702], ["O", 0.1508, 0.8306, 0.6612], ["O", 0.2587, 0.8066, 0.7724], ["Zr", 0.3394, 0.5204, 0.9309], ["O", 0.0934, 0.6987, 0.8752], ["O", 0.9888, 0.4979, 0.6605], ["O", 0.7085, 0.6621, 0.9054], ["O", 0.3514, 0.3893, 0.8241], ["Zr", 0.3528, 0.0322, 0.935], ["Zn", 0.1721, 0.5022, 0.6843], ["O", 0.3281, 0.1648, 0.6597], ["O", 0.1603, 0.1751, 0.7135], ["O", 0.9227, 0.8014, 0.8575], ["O", 0.1346, 0.6463, 0.712], ["Zn", 0.8145, 0.3119, 0.6806], ["Zn", 0.4347, 0.652, 0.734], ["O", 0.4366, 0.6103, 0.8604], ["O", 0.7867, 0.1964, 0.8893], ["Zn", 0.6803, 0.6597, 0.8005], ["O", 0.0127, 0.5042, 0.9613], ["O", 0.8715, 0.4966, 0.8307], ["Zr", 0.4865, 0.4254, 0.8618], ["O", 0.8394, 0.1861, 0.9613], ["Zn", 0.5727, 0.2286, 0.8033], ["O", 0.8341, 0.4325, 0.7164], ["Zr", 0.0859, 0.6748, 0.9274], ["O", 0.6673, 0.6064, 0.844], ["Zn", 0.24, 0.8326, 0.8155], ["O", 0.4949, 0.9943, 0.9635], ["O", 0.8178, 0.6567, 0.9614], ["Zr", 0.6412, 0.466, 0.9286], ["Zr", 0.8995, 0.341, 0.8114], ["O", 0.6274, 0.7507, 0.7166], ["Zr", 0.652, 0.4292, 0.7411], ["O", 0.6595, 0.3214, 0.6588], ["Zr", 0.9079, 0.3133, 0.9249], ["O", 0.8243, 0.1509, 0.6603], ["O", 0.3918, 0.1206, 0.7813], ["Zr", 0.8325, 0.8367, 0.7361], ["O", 0.6513, 0.1362, 0.7109], ["O", 0.4619, 0.2322, 0.841], ["O", 0.8018, 0.9611, 0.8393], ["O", 0.0107, 0.8458, 0.7153], ["Zn", 0.1486, 0.6162, 0.7558], ["O", 0.5058, 0.5061, 0.9614], ["O", 0.0214, 0.4216, 0.7708], ["O", 0.549, 0.9053, 0.868], ["Zr", 0.8063, 0.2161, 0.7459], ["Zn", 0.693, 0.9839, 0.8032], ["O", 0.3472, 0.6659, 0.964], ["Zn", 0.9949, 0.1658, 0.6851], ["O", 0.9903, 0.296, 0.7176], ["O", 0.5006, 0.9881, 0.6607], ["O", 0.4272, 0.4132, 0.907], ["O", 0.6025, 0.0211, 0.7667], ["Zr", 0.9488, 0.6325, 0.6956], ["O", 0.3268, 0.1671, 0.964], ["Zr", 0.1569, 0.3375, 0.7477], ["O", 0.1436, 0.9424, 0.8186], ["Zn", 0.3545, 0.3533, 0.688], ["O", 0.3327, 0.0077, 0.7105], ["O", 0.5859, 0.5114, 0.772], ["O", 0.5642, 0.7606, 0.8058], ["O", 0.3228, 0.6671, 0.6599], ["Zr", 0.8584, 0.5896, 0.8679], ["Zn", 0.1493, 0.1698, 0.9364], ["Zr", 0.2648, 0.1671, 0.8121], ["O", 0.1725, 0.2109, 0.7783], ["O", 0.2989, 0.47, 0.7137], ["Zn", 0.5211, 0.8487, 0.9438], ["O", 0.1611, 0.3325, 0.6599], ["Zn", 0.5049, 0.1745, 0.6857], ["O", 0.7724, 0.6282, 0.7198], ["Zr", 0.6343, 0.9421, 0.6944], ["O", 0.8255, 0.0136, 0.7191], ["O", 0.8464, 0.8265, 0.7804], ["Zr", 0.3254, 0.7347, 0.8761], ["Zr", 0.3738, 0.5891, 0.813], ["O", 0.5157, 0.1481, 0.9082], ["O", 0.483, 0.7213, 0.9106], ["O", 0.0095, 0.008, 0.6597], ["Zr", 0.165, 0.0174, 0.6914], ["O", 0.0096, 0.3071, 0.8418], ["O", 0.6847, 0.8398, 0.9629], ["Zr", 0.8484, 0.8376, 0.9335], ["O", 0.4437, 0.8362, 0.7186], ["O", 0.8315, 0.6611, 0.6597], ["Zn", 0.9421, 0.9074, 0.8193], ["O", 0.8675, 0.1572, 0.7833], ["O", 0.2162, 0.0704, 0.908], ["Zn", 0.3052, 0.8139, 0.6855], ["O", 0.4975, 0.4985, 0.6594], ["O", 0.1737, 0.8345, 0.9631], ["O", 0.8185, 0.9445, 0.8991], ["O", 0.1928, 0.3487, 0.9617], ["O", 0.2581, 0.6708, 0.8305], ["O", 0.6906, 0.1722, 0.8277], ["Zr", 0.5673, 0.1078, 0.8678], ["O", 0.3363, 0.9408, 0.857], ["O", 0.3019, 0.5488, 0.7682], ["O", 0.1885, 0.5549, 0.9089]]}, "definitions": "The barrier for holes is the channel's valence edge less the insulator's, and that for electrons is the insulator's conduction edge less the channel's. By our own rule, the glass's valence edge passes over one filled level for every 20 anions, which in oxides usually puts it 0.2 to 0.7 eV under the highest, and with nitrogen can put it further. Its conduction edge passes over up to as many empty levels that are spread over fewer than ten atoms.", "run_times": ["r²SCAN and HSE06 on the channel's crystal (8 atoms): 8 s on 16 vCPUs (Intel Xeon).", "melt, quench and vibrations of the glass with PET-MAD, 6 runs (109 atoms): 2,096 to 2,521 s each on 4 vCPUs (AMD EPYC).", "r²SCAN relaxation of the glass in the DFT code, 6 runs (109 atoms): 171 to 1,187 s each on 16 vCPUs (AMD EPYC, Intel Xeon).", "levels of the glass in the DFT code, once with HSE06 and twice with dielectric-dependent PBE0, 6 runs (109 atoms): 314 to 492 s each on 16 vCPUs (AMD EPYC, Intel Xeon).", "melt and quench of the insulator on the channel with PET-MAD, 10 runs (284 atoms): 962 to 2,469 s each on 16 vCPUs (AMD EPYC).", "r²SCAN relaxation of the stack in the DFT code, 10 runs (380 atoms): 223 to 596 s each on 16 vCPUs (Intel Xeon)."]}